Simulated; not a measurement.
{"formula": "GeSbSe", "space_group": "Pnna", "property": "dielectric response", "method": {"name": "r²SCAN perturbation theory for the field, and r²SCAN+rVV10 finite displacements for the vibrations, at 0 K", "program": "dft", "known_error": "In our tests against measurements, in r²SCAN, electronic permittivities of main-group and closed-shell compounds were typically 4% too high (65 crystals), and static ones under 20 were 4% off (85, mostly measured at room temperature)."}, "notes": ["In our tests on crystals that have gaps under 1.5 eV and no Pb or Bi, the electronic permittivity was up to 40% off.", "The indices and the reflectance, at normal incidence, hold well below the gap and above the vibrations, and the polarisability is by Clausius and Mossotti's relation. A single permittivity is a mean over directions, and the single index and the reflectance follow from the mean electronic permittivity. The principal indices are listed lowest first, and the birefringence is their spread.", "Tensors have x along a and y in the plane of a and b, and a Born tensor is that of the atom at its site's listed position, with a row for each direction of the field. An element's sites are numbered in the structure's order.", "The listed frequencies are harmonic, at Γ and transverse, with each degenerate set given once. Stability away from Γ wasn't calculated.", "The values leave out spin–orbit coupling.", "The remaining notes are on the crystal's structure and ground state.", "The gap in r²SCAN+rVV10 is typically 20 to 30% too narrow, by our tests."], "caution": "Some of these results are doubtful; see the notes after them.", "values": {"static_permittivity": 13.4, "electronic_permittivity": 10.3, "ionic_permittivity": 3.08, "refractive_index": 3.21, "principal_refractive_indices": [2.998, 3.304, 3.306], "birefringence": 0.307, "reflectance_below_the_gap": 0.275, "electronic_polarisability_Å3_per_formula_unit": 16.1, "static_permittivity_tensor": [[14.4, 0, 0], [0, 16.0, 0], [0, 0, 9.74]], "electronic_permittivity_tensor": [[10.9, 0, 0], [0, 10.9, 0], [0, 0, 8.99]], "born_charges_e": [{"site": "Ge1", "mean": 1.91, "tensor": [[2.59, 0.04, 0], [0.62, 2.06, 0], [0, 0, 1.08]]}, {"site": "Ge2", "mean": 1.66, "tensor": [[1.82, 0, 0], [0, 2.43, 0.17], [0, -0.55, 0.74]]}, {"site": "Sb", "mean": 0.05, "tensor": [[-0.12, -0.56, -0.08], [-0.25, -0.19, -0.1], [-0.18, 0.12, 0.45]]}, {"site": "Se", "mean": -1.83, "tensor": [[-2.09, 0.34, -0.13], [0.27, -2.05, -0.58], [-0.22, -0.51, -1.36]]}], "infrared_active_frequencies_cm-1": [29, 50, 58, 67, 71, 74, 75, 91, 104, 105, 116, 116, 150, 155, 161, 201, 202, 228, 232, 241, 250, 257, 269, 278, 301], "permittivity_that_each_adds": [0.74, 0.26, 0.0, 0.21, 0.2, 0.01, 0.32, 0.25, 0.13, 0.09, 0.03, 0.01, 0.06, 0.01, 0.0, 0.01, 0.16, 0.19, 0.0, 0.18, 0.12, 0.0, 0.02, 0.04, 0.06], "other_optical_frequencies_cm-1": [23, 28, 31, 38, 46, 48, 55, 61, 70, 70, 71, 74, 75, 78, 89, 99, 101, 105, 113, 114, 120, 150, 154, 157, 157, 161, 164, 164, 172, 173, 201, 205, 228, 232, 244, 249, 250, 250, 259, 269, 271, 271, 276, 304], "highest_polar_longitudinal_frequency_cm-1": 304}, "structure": {"cell": {"a": 5.364, "b": 10.746, "c": 12.353}, "sites": [["Ge", "4c", 0.25, 0, 0.2419], ["Ge", "4d", 0.68, 0.25, 0.25], ["Sb", "8e", 0.0741, 0.5995, 0.8819], ["Se", "8e", 0.075, 0.6464, 0.3803]], "relaxed_in": "r²SCAN+rVV10", "starting_structure": "a guess, made by putting other elements into another crystal's structure, and relaxing or resizing it with learned potentials"}, "ground_state": {"method": "r²SCAN+rVV10", "program": "dft", "energy_above_hull_meV_per_atom": 14, "magnetic_order": "none"}, "notes_on_the_results": {"notes": ["Light that passes straight through the layers has indices of 3.304 and 3.306, which differ by 0.002. The least direct gap is only 1.38 eV in r²SCAN+rVV10, whose gaps are usually too narrow, so the electronic permittivity and the figures that grow with it may be too large. In our tests r²SCAN's ε∞ was 7% above measurement in GaAs, but 29% in Cu₂O, whose band edge has d states.", "For a field straight across the layers the static permittivity is 9.74. Of the 3.08 that the ions add to the mean permittivity, 0.74 comes from the vibration at 29 cm⁻¹ (kinetic energy 43% Se, 41% Sb and 16% Ge), 0.32 from that at 75 cm⁻¹ (67% Se, 17% Ge and 15% Sb) and 0.26 from that at 50 cm⁻¹ (53% Se, 24% Ge and 23% Sb). The polar vibrations' mean frequency, weighted by what each adds and taken over inverse squares, is 50 cm⁻¹.", "The lowest optical vibration's kinetic energy is 45% Se, 30% Ge and 25% Sb, and the highest one's 66% Ge and 30% Se.", "The structure's symmetry forbids piezoelectricity."]}, "run_times": {"this_property": ["r²SCAN+rVV10 finite-difference Γ-point phonons with their ground state (24 atoms, 32 k-points): 6.2 min on 16 vCPUs (Intel Xeon).", "r²SCAN DFPT permittivity and Born charges with their ground state (24 atoms, 32 k-points, further k-points of its own for the field's response): 4.8 min on 16 vCPUs (Intel Xeon).", "Together these used 2.9 vCPU-hours."]}}